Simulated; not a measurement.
{"formula": "SiO2", "space_group": "Imma", "property": "dielectric response", "method": {"name": "r²SCAN perturbation theory, at 0 K", "program": "dft", "known_error": "In our tests against measurements, in r²SCAN, electronic permittivities of main-group and closed-shell compounds were typically 4% too high (65 crystals)."}, "notes": ["The indices and the reflectance, at normal incidence, hold well below the gap and above the vibrations, and the polarisability is by Clausius and Mossotti's relation. A single permittivity is a mean over directions, and the single index and the reflectance follow from the mean electronic permittivity. The principal indices are listed lowest first, and the birefringence is their spread.", "Tensors have x along a and y in the plane of a and b, and a Born tensor is that of the atom at its site's listed position, with a row for each direction of the field. An element's sites are numbered in the structure's order.", "The listed frequencies are harmonic, at Γ and transverse, with each degenerate set given once, and a negative one is imaginary. Stability away from Γ wasn't calculated.", "The remaining notes are on the crystal's structure and ground state.", "The gap in r²SCAN is typically 20 to 30% too narrow, by our tests."], "caution": "The crystal's structure or ground state is in some doubt; see the notes after the results.", "structure": {"cell": {"a": 5.249, "b": 13.999, "c": 25.947}, "sites": [["Si", "4e", 0, 0.25, 0.0257], ["Si", "4e", 0, 0.25, 0.5446], ["Si", "8h", 0, 0.0398, 0.0588], ["Si", "8h", 0, 0.0537, 0.6062], ["Si", "8h", 0, 0.1399, 0.716], ["O", "4a", 0, 0, 0], ["O", "4e", 0, 0.25, 0.6963], ["O", "8g", 0.25, 0.6198, 0.25], ["O", "8h", 0, 0.0678, 0.6677], ["O", "8h", 0, 0.155, 0.0605], ["O", "8h", 0, 0.1573, 0.5803], ["O", "8i", 0.2497, 0.25, 0.9903], ["O", "16j", 0.25, 0.0037, 0.0886]], "relaxed_in": "r²SCAN", "starting_structure": "a calculated one from the Materials Project"}, "values": {"static_permittivity": null, "electronic_permittivity": 1.82, "ionic_permittivity": null, "refractive_index": 1.35, "principal_refractive_indices": [1.342, 1.345, 1.363], "birefringence": 0.021, "reflectance_below_the_gap": 0.022, "electronic_polarisability_Å3_per_formula_unit": 3.06, "static_permittivity_tensor": null, "electronic_permittivity_tensor": [[1.86, 0, 0], [0, 1.81, 0], [0, 0, 1.8]], "born_charges_e": [{"site": "Si1", "mean": 3.31, "tensor": [[3.44, 0, 0], [0, 3.95, 0], [0, 0, 2.54]]}, {"site": "Si2", "mean": 3.18, "tensor": [[3.51, 0, 0], [0, 3.24, 0], [0, 0, 2.79]]}, {"site": "Si3", "mean": 3.28, "tensor": [[3.47, 0, 0], [0, 3.46, -0.48], [0, -0.48, 2.91]]}, {"site": "Si4", "mean": 3.37, "tensor": [[3.45, 0, 0], [0, 3.16, 0.54], [0, 0.42, 3.48]]}, {"site": "Si5", "mean": 3.21, "tensor": [[3.44, 0, 0], [0, 2.6, 0.26], [0, 0.48, 3.6]]}, {"site": "O1", "mean": -1.55, "tensor": [[-1.04, 0, 0], [0, -1.28, -0.28], [0, -0.41, -2.34]]}, {"site": "O2", "mean": -1.47, "tensor": [[-1.05, 0, 0], [0, -2.14, 0], [0, 0, -1.22]]}, {"site": "O3", "mean": -1.66, "tensor": [[-2.42, 0, 0.95], [0, -0.86, 0], [0.97, 0, -1.7]]}, {"site": "O4", "mean": -1.66, "tensor": [[-0.99, 0, 0], [0, -1.2, -0.77], [0, -0.84, -2.8]]}, {"site": "O5", "mean": -1.64, "tensor": [[-1.02, 0, 0], [0, -2.85, 0.55], [0, 0.6, -1.04]]}, {"site": "O6", "mean": -1.59, "tensor": [[-1.04, 0, 0], [0, -2.3, 0.71], [0, 0.64, -1.43]]}, {"site": "O7", "mean": -1.65, "tensor": [[-2.45, 0, 1.0], [0, -1.13, 0], [0.8, 0, -1.35]]}, {"site": "O8", "mean": -1.7, "tensor": [[-2.43, 0.7, -0.67], [0.77, -1.38, 0.49], [-0.67, 0.45, -1.28]]}], "infrared_active_frequencies_cm-1": [-101, -53, -46, -37, 20, 77, 116, 153, 169, 183, 190, 203, 279, 284, 297, 298, 302, 323, 340, 350, 364, 379, 394, 398, 409, 410, 422, 426, 428, 437, 441, 524, 537, 554, 583, 661, 717, 730, 746, 766, 781, 784, 797, 798, 1079, 1086, 1090, 1111, 1114, 1122, 1127, 1157, 1186, 1188, 1211, 1215, 1247, 1260, 1269, 1278], "permittivity_that_each_adds": null, "other_optical_frequencies_cm-1": [-87, -85, -47, -47, -42, -38, -27, 53, 66, 90, 135, 138, 141, 145, 159, 168, 187, 196, 224, 229, 251, 258, 275, 278, 297, 302, 307, 310, 313, 330, 334, 351, 366, 372, 383, 386, 389, 390, 407, 410, 414, 418, 423, 423, 425, 435, 452, 501, 509, 528, 623, 643, 745, 750, 771, 771, 772, 774, 776, 782, 783, 787, 792, 793, 812, 1054, 1095, 1113, 1118, 1122, 1122, 1122, 1128, 1157, 1187, 1201, 1221, 1240, 1263, 1264, 1273], "highest_polar_longitudinal_frequency_cm-1": 1295}, "measured": ["Measured on SiO2 (amorphous): electronic permittivity 2.098 (extrapolated from visible refractive index, refractive index dispersion).", "Measured on SiO2 (α-quartz, P3121): electronic permittivity 2.4.", "Measured on SiO2 (amorphous): electronic permittivity 2.25.", "Measured on SiO2 (rutile (stishovite), P42/mnm): highest zone-centre phonon 967 cm⁻¹ (Raman scattering).", "Measured on SiO2 (P42/mnm): highest zone-centre phonon 966.2 cm⁻¹ (Raman).", "Measured on SiO2 (amorphous, fused silica): refractive index 1.484 (at 313.2 nm).", "Measured on SiO2 (quartz, P3121): refractive index 1.544 (optical frequencies).", "Measured on SiO2 (amorphous, fused silica): refractive index 1.55 (at 200 nm).", "Measured on SiO2 (phase not stated): size of the birefringence 0.009.", "Measured on SiO2 (quartz, P3121): size of the birefringence 0.00911 (single crystal, at 589 nm).", "Measured on SiO2 (quartz (amethyst), P3121): size of the birefringence 0.009 (single crystal)."], "ground_state": {"method": "r²SCAN", "program": "dft", "energy_above_hull_meV_per_atom": 25, "magnetic_order": "none"}, "notes_on_the_results": {"notes": ["The static permittivity is too unsure to count as a result. A vibration at Γ is imaginary, at 101i cm⁻¹, so in r²SCAN the crystal would distort, unless zero-point motion or heat holds it. The ions' response holds only at a minimum. Moving the atoms along the vibration at 101i cm⁻¹ would lower the space group to Ima2. From the electrons and the real vibrations alone, the static permittivity would be 3.23 along a, 3.03 along b and 2.94 along c, with a mean of 3.07.", "The lowest optical vibration's kinetic energy is 98% O, and the highest one's 77% O and 23% Si.", "By site, the lowest vibration's kinetic energy is 68% O7 and 11% O6.", "The structure's symmetry forbids piezoelectricity.", "The remaining notes are on the crystal's structure and ground state.", "The crystal lies 25 meV per atom above another structure of this formula, a measured one (COD 9005017) in space group P3_221."]}, "run_times": {"this_property": ["r²SCAN DFPT Γ-point phonons, permittivity and Born charges with their ground state (48 atoms, 15 k-points, further k-points of its own for the field's response): 4.0 min on 16 vCPUs (Intel Xeon)."]}}